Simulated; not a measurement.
{"formula": "MgBe2Te3", "space_group": "Cc", "property": "point defect", "of": {"defect": "N on Te's site", "site": ["Te", "4a", 0.3554, 0.3986, 0.0976]}, "method": {"name": "HSE06 supercell at one k-point, with the atoms held where r²SCAN+rVV10 left them after a search in PBEsol, and corrected for its size", "program": "VASP 6.6.1, with our DFT code for the band gap and the permittivities, and pydefect 0.10.1 for the correction"}, "notes": ["Only the nearest neighbours are listed, so longer bonds may be left out.", "The remaining notes are on the crystal's structure and ground state.", "The gap in r²SCAN+rVV10 is typically 20 to 30% too narrow, by our tests.", "With spin–orbit coupling a gap in r²SCAN+rVV10 is usually too narrow, so it needn't be nearer the real one than the gap without."], "caution": "Some of these results are doubtful; see the notes after them.", "values": {"host_band_gap_eV": 2.76, "stable_charges": [0, -1], "transition_levels": [{"charges": "0/-1", "above_valence_band_eV": 0.09, "below_conduction_band_eV": 2.67, "kind": "shallow acceptor"}]}, "structure": {"cell": {"a": 7.219, "b": 12.614, "c": 7.152, "beta": 108.58}, "sites": [["Mg", "4a", 0, 0.0862, 0], ["Be", "4a", 0.0011, 0.4165, 0.9937], ["Be", "4a", 0.497, 0.2427, 0.9929], ["Te", "4a", 0.3554, 0.3986, 0.0976], ["Te", "4a", 0.3602, 0.233, 0.6262], ["Te", "4a", 0.4034, 0.08, 0.1295]], "relaxed_in": "r²SCAN+rVV10", "starting_structure": "a calculated one from the Alexandria database"}, "ground_state": {"method": "r²SCAN+rVV10", "program": "our DFT code", "energy_above_hull_meV_per_atom": 45, "magnetic_order": "none"}, "notes_on_the_results": {"notes": ["Charges from +1 to −1 were calculated, in a supercell of 48 atoms whose images lie 11.0 Å apart. There, at one mean-value k-point, away from Γ, VASP relaxed eleven defect structures with PBEsol, and then, with r²SCAN+rVV10, the best at each charge that the defect held. A relaxation stops, often at its first step in the second functional, once it is predicted to gain under 4 meV more in the first or 8 meV in the second, and that gain is counted. One that runs out of steps may have up to 50 meV left. The size correction (after Kumagai and Oba) uses a static permittivity of 8.2 to 8.3 by axis. Of three sites it is on the one that is lowest at a charge of −1, by 0.36 and 0.41 eV in PBEsol. Its other charges were started only there, and on another site its levels may differ.", "VASP then ran HSE06 on two of the defect's structures and on the perfect cell, with the atoms held. Those are the states that were stable in r²SCAN or might become so, and the hybrid hasn't tested any other charge. The valence-band top is the perfect cell's highest level, moved by r²SCAN's step from its k-point to the true top, and the gap of 2.8 eV is HSE06's by our DFT code. These values leave out spin–orbit coupling, which narrows the ground state's gap by 0.26 eV.", "As the Fermi level rises through the gap, the defect's charge goes from 0 to −1. (0/−1) is shallow: no deeper state of its hole was found, and a hydrogen-like model with a calculated band mass of 0.44 free-electron masses binds it by roughly 0.088 eV. No positive state was found to be stable in the gap.", "Counting from the valence-band top, the study from r²SCAN+rVV10's energies, in the same gap, has (0/−1) shallow, about 0.088 eV from the valence-band top by a hydrogen-like model.", "At a charge of −1, it has 2 Be at 1.64 Å and 2 Mg at 2.07 to 2.10 Å, where Te had 2 Be at 2.44 Å and 2 Mg at 2.74 to 2.76 Å, and 2 Be atoms have moved 0.8 Å towards the defect's site.", "In HSE06 some of the charge is in a band at a charge of 0, so that state is left out.", "These further numbers aren't settled. A state at a charge of 0 isn't counted, since some of the charge is in a band. If it is counted, then by HSE06's own states, at 0 and −1, (0/−1) lies 0.26 eV above the valence-band top. The energy of so spread a hole depends on the cell. At its one k-point, the perfect crystal's highest filled level lies 0.10 eV below the valence-band top, and the hole gains up to 0.11 eV by exchange with itself.", "A shallow level's depth isn't the hybrid's own, since the model takes its mass and permittivity from the study in r²SCAN. HSE06 often makes so wide a gap too narrow, by a few tenths of an eV or, in the widest, by over 2 eV, so levels may lie further from one edge or both than is given, and one just inside the true gap may be missed."], "on_the_method": {"known_error": "Only two deep acceptors' levels were checked, which were 0.06 and 0.13 eV deeper than measured."}}, "run_times": {"this_property": ["Our DFT code, r²SCAN single point, 2 runs (12 atoms): 15 s (36 k-points) and 30 s (135 k-points) on 4 vCPUs (AMD EPYC).", "Our DFT code, r²SCAN single point with band energies (12 atoms, 36 k-points, bands at 79 k-points): 15 s on 16 vCPUs (AMD EPYC).", "Our DFT code, r²SCAN single point with band energies, 2 runs (12 atoms, 36 k-points): 17 s (bands at 8 k-points) and 21 s (bands at 20 k-points) on 4 vCPUs (AMD EPYC).", "Our DFT code, HSE06 single point with band energies (12 atoms, 36 k-points, bands at 1 k-point): 4.2 min on 16 vCPUs (Intel Xeon).", "Our DFT code, r²SCAN single point with band energies (12 atoms, 4×4×4 k-mesh, bands at 4 k-points): 16 s on 4 vCPUs (Intel Xeon 6975P-C).", "Our DFT code, r²SCAN DFPT Γ-point phonons, permittivity and Born charges with their ground state (12 atoms, 60 k-points, further k-points of its own for the field's response): 6.7 min on 4 vCPUs (Intel Xeon Platinum 8488C).", "pydefect, finite-size charge corrections, 11 runs: 1 to 3 s each on 4 vCPUs (AMD EPYC), summing to 22 s.", "Its runs, timed or not, include those on the perfect crystal, and the semilocal search for the defect's structures."]}}